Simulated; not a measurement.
{"formula": "FeZrTaO6", "space_group": "P4_2nm", "property": "magnetic ground state among collinear orders", "method": {"name": "r²SCAN+U (U = 2.5 eV on Fe)", "program": "dft", "known_error": "On oxides and halides with a U in our tests, it told rightly whether a magnet has a net moment or is an antiferromagnet in 158 of 184, missed measured ordered moments by 0.3 μB on average, and gave an order to 10 of 11 that really have none. Its competing phases and elements may have used any of our builds. Put on one zero, their energies agreed within 0.13 meV per atom in nine of ten, but about one magnetic run in fifty ended in another state."}, "notes": ["The moments are spins alone, and a site's is that within a sphere whose radius is about 0.4 of its atom's shortest bond.", "A label such as O1 counts that element's sites, in the structure's order.", "The values with spin–orbit coupling rest on a further run, with no atom moved and the spins started along c. All the others leave it out.", "In our tests on oxides, the gap in r²SCAN with a U missed measured ones by 0.5 eV on average, and was about as often too wide as too narrow."], "caution": "Some of these results are doubtful; see the notes after them.", "structure": {"cell": {"a": 4.749, "c": 9.354}, "sites": [["Fe", "2a", 0, 0, 0], ["Zr", "2a", 0, 0, 0.3316], ["Ta", "2a", 0, 0, 0.666], ["O", "4c", 0.1894, 0.1894, 0.8307], ["O", "4c", 0.1964, 0.1964, 0.5092], ["O", "4c", 0.2026, 0.2026, 0.1631]], "relaxed_in": "r²SCAN+U (U = 2.5 eV on Fe)", "starting_structure": "a calculated one from the Alexandria database"}, "values": {"magnetic_order": "antiferromagnetic", "kind_of_order_is_decided_in_this_method": true, "net_moment_μB_per_formula_unit": 0.0, "site_moments_μB": {"Fe": [4.05, -4.05], "O1": [0.09, -0.09], "O2": [0.07, -0.07], "O3": [0.09, -0.09]}, "with_spin_orbit": {"sizes_of_spin_moments_μB": {"Fe": 4.05}}, "without_it_on_the_same_k_points": {"sizes_of_spin_moments_μB": {"Fe": 4.05}}, "list_of_orders": [{"order": "the ground state's order (spins opposed in half of the Fe–Fe pairs at 4.75 Å and half at 5.76 Å)", "energy_meV_per_magnetic_atom": -6.2}, {"order": "spins opposed in all of the Fe–Fe pairs at 4.75 Å and half at 5.76 Å", "energy_meV_per_magnetic_atom": -0.6}, {"order": "parallel spins", "energy_meV_per_magnetic_atom": 0}, {"order": "spins opposed in none of the Fe–Fe pairs at 4.75 Å and half at 5.76 Å", "energy_meV_per_magnetic_atom": 0.2}]}, "ground_state": {"method": "r²SCAN+U", "program": "dft", "energy_above_hull_meV_per_atom": 41}, "notes_on_the_results": {"notes": ["By their coarse meshes of k-points, the list's energies can be several meV off.", "Spins are opposed in half of the Fe–Fe pairs at 4.75 Å and in half at 5.76 Å. The spins form (100) layers 2.4 Å apart, two up and two down.", "This is the lowest state found from eight collinear starts. The list's distances and energies, per Fe, are from rougher runs with fewer k-points, on the structure relaxed from parallel spins. With the full k-points, and relaxed only where that promised a gain, this state lies 6.1 meV per Fe below parallel spins. Relaxing this order promised next to no gain, so its structure is the one to which the parallel start relaxed. The list leaves out further states, from +0.5 up."]}}